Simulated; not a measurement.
{"formula": "Sr2Au2Sb", "space_group": "Immm", "property": "electric field gradients and quadrupole couplings", "method": {"name": "r²SCAN+rVV10", "program": "dft", "known_error": "These runs use's own PAW data, which differ from the ground state's."}, "notes": ["The gradients are for atoms at rest. Vzz is the tensor's principal value of largest size. A coupling is the size of eQVzz/h, for the isotope's tabulated quadrupole moment Q (Stone, IAEA, INDC(NDS)-0833, 2021).", "Spin–orbit coupling is left out, which can move the gradients at and beside Au and Sb. In our tests it moved some heavy elements' by next to nothing, and Bi's in Bi₂Se₃ by over half."], "caution": "Some of these results are doubtful; see the notes after them.", "values": {"sites": {"Sr": {"Vzz_1e21_V_per_m2": 3.89, "asymmetry": 0.07, "isotope": "87Sr", "quadrupole_coupling_size_MHz": 28.7, "highest_NQR_line_MHz": 4.78}, "Au": {"Vzz_1e21_V_per_m2": 37.5, "asymmetry": 0.43, "Vzz_axis": "along c", "isotope": "197Au", "quadrupole_coupling_size_MHz": 496, "highest_NQR_line_MHz": 255}, "Sb": {"Vzz_1e21_V_per_m2": -20.8, "asymmetry": 0.16, "isotope": "121Sb", "quadrupole_coupling_size_MHz": 273, "highest_NQR_line_MHz": 81.4}}}, "structure": {"cell": {"a": 4.625, "b": 6.656, "c": 8.784}, "sites": [["Sr", "4i", 0, 0, 0.2911], ["Au", "4g", 0, 0.2926, 0], ["Sb", "2b", 0, 0.5, 0.5]], "relaxed_in": "r²SCAN+rVV10", "starting_structure": "a calculated one from the Alexandria database"}, "ground_state": {"method": "r²SCAN+rVV10", "program": "dft", "energy_above_hull_meV_per_atom": 101, "magnetic_order": "none"}, "notes_on_the_results": {"notes": ["By Löwdin's projections in the DFT code, Au's d orbitals hold 9.69 electrons, and dxy + dx²−y² − (dxz + dyz)/2 − dz² is 0.00, with z along the axis of Vzz. These counts move charge from anions to cations, so they compare only between sites with like neighbours, and to about 0.03 electron. A positive imbalance makes Vzz more positive, but uneven p orbitals, which aren't counted, often outweigh it.", "The gradient at Au is less sure than the known error says. Those of linear gold(I) were 11 to 38% too small, and those of square-planar gold(III) up to 1.9 mm/s off, most of all where the measured one is near zero.", "At Sr and Sb, a coarser mesh of k-points may change the gradient by up to a quarter, or by 0.04 × 10²¹ V/m² where it is small."]}, "run_times": {"this_property": ["r²SCAN+rVV10 single point with electric field gradients (5 atoms, 3,200 k-points): 4.0 min on 4 vCPUs (Intel Xeon).", "r²SCAN+rVV10 single point with electric field gradients on a coarser k-mesh as a check (5 atoms, 1,536 k-points): 19 s on 4 vCPUs (Intel Xeon).", "r²SCAN+rVV10 single point (5 atoms, 720 k-points): 23 s on 4 vCPUs (AMD EPYC).", "Together these used 19 vCPU-minutes."]}}